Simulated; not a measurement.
{"formula": "Ti2Ge", "space_group": "P4/nmm", "property": "magnetic ground state among collinear orders", "method": {"name": "r²SCAN", "program": "dft", "known_error": "On metals with no moment on V to Ni or in an f shell in our tests, it told rightly whether a magnet has a net moment or is an antiferromagnet in 4 of 7, gave moments to 7 of 18 that have no magnetic order, and made weak magnets' moments several times too large. Its competing phases and elements may have used one too. Put on one zero, their energies agreed within 0.13 meV per atom in nine of ten, but about one magnetic run in fifty ended in another state."}, "notes": ["The moments are spins alone, and a site's is that within a sphere whose radius is about 0.4 of its atom's shortest bond.", "A label such as Ti1 counts that element's sites, in the structure's order.", "r²SCAN can give a metal moments that are too large, or that the real one lacks, and can choose the wrong order."], "caution": "Some of these results are doubtful; see the notes after them.", "values": {"magnetic_order": "antiferromagnetic", "kind_of_order_is_decided_in_this_method": true, "net_moment_μB_per_formula_unit": 0.0, "site_moments_μB": {"Ti1": [0.65, -0.65], "Ti2": [0.06, -0.06, 0.0]}, "list_of_orders": [{"order": "the ground state's order (spins opposed in 1/4 of the Ti1–Ti1 pairs at 2.62 Å and none at 7.12 Å)", "energy_meV_per_magnetic_atom": -5.6}, {"order": "spins opposed in 1/4 of the Ti1–Ti1 pairs at 2.62 Å and all at 7.12 Å", "energy_meV_per_magnetic_atom": -4.1}, {"order": "spins opposed in 1/4 of the Ti1–Ti1 pairs at 2.62 Å and half at 7.12 Å", "energy_meV_per_magnetic_atom": -3.0}, {"order": "spins opposed in half of the Ti1–Ti1 pairs at 2.62 Å and none at 7.12 Å", "energy_meV_per_magnetic_atom": -2.9}, {"order": "parallel spins", "energy_meV_per_magnetic_atom": 0}]}, "structure": {"origin_choice": 2, "cell": {"a": 3.708, "c": 7.133}, "sites": [["Ti", "2a", 0.75, 0.25, 0], ["Ti", "2c", 0.25, 0.25, 0.3576], ["Ge", "2c", 0.25, 0.25, 0.7252]], "relaxed_in": "r²SCAN", "starting_structure": "a calculated one from the Alexandria database"}, "ground_state": {"method": "r²SCAN", "program": "dft", "energy_above_hull_meV_per_atom": 25}, "notes_on_the_results": {"notes": ["By their coarse meshes of k-points, the list's energies can be several meV off.", "The crystal lies 25 meV per atom above another structure of this formula, one from Alexandria in space group P-62m.", "Spins are opposed in 1/4 of the Ti1–Ti1 pairs at 2.62 Å and in half at 3.71 Å. The spins form (110) layers 2.6 Å apart, two up and two down.", "This is the lowest state found from 14 collinear starts. The list's distances and energies, per magnetic atom, are from rougher runs with fewer k-points, on the structure relaxed from parallel spins. With the two compared states relaxed and with the full k-points, this state lies 7.3 meV per magnetic atom below parallel spins. The list leaves out further states, from −2.1 up. The atoms that count as magnetic here are half of the Ti.", "In its magnetic order, a distortion strains the crystal by up to 0.5% and shifts atoms by up to 0.01 Å, which is averaged out in the structure that is given."]}}